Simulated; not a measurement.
{"formula": "CaMgIr4", "space_group": "F-43m", "property": "optical response and colour of a metal", "method": {"name": "r²SCAN", "program": "dft", "known_error": "In our tests on 21 metals, its reflectance near 633 nm missed the measured one by 4 percentage points in the median, but by 19 to 28 in copper, TiN and AuAl₂, and in an earlier test by 38 in VN."}, "notes": ["The spectrum is that of independent particles, without local fields or spin–orbit coupling. The free electrons' damping isn't calculated, but taken as 0.1 eV. The transitions between bands are smeared by 0.1 eV, and their lifetimes, which would smooth peaks and dips, are left out.", "A reflectance is a flat surface's at normal incidence, and the colour is that of its mirror reflection in daylight. They and ε are means over polarisations. The film is free-standing and has that mean ε, and the sunlight is AM1.5G. The sphere is far smaller than the wavelength, and a value for a range is a mean over photon energy. The dip is the lowest clear local minimum from 390 to 750 nm, and its place is only rough.", "These are the figures of the magnetic order that is given, and can change much with that order. The plasma energy and colour can be far off if the moments are false.", "The lowest plasmon is taken as the first energy at which ε₁ rises through zero with an ε₂ under 2, or under 5 if that zero is sharp."], "caution": "The crystal's structure or ground state is in some doubt; see the notes after the results.", "values": {"unscreened_plasma_energy_of_free_electrons_eV": 3.99, "lowest_plasmon_eV": null, "interband_onset_eV": null, "reflectance_percent": {"450 nm": 74, "550 nm": 65, "633 nm": 71, "650 nm": 71}, "permittivity_at_633_nm": {"ε1": -16, "ε2": 41}, "dip_in_reflectance": {"wavelength_nm": 540, "reflectance_percent": 65}, "interband_ε2": {"0.5 eV": 58, "0.75 eV": 54, "1 eV": 44, "1.25 eV": 44, "1.5 eV": 49, "2 eV": 37, "3 eV": 11, "5 eV": 6.1}, "plasmonic_quality_−ε1/ε2_at_633_nm": 0.38, "colour_CIELAB": {"L*": 86, "a*": 5, "b*": -5, "C*": 8}, "sunlight_absorbed_by_an_opaque_piece_percent": 32, "daylight_through_a_10_nm_film_percent": 12, "absorption_of_a_small_sphere_in_water_um2_per_um3": {"400 to 700 nm": 7.9, "700 to 1350 nm": 2.8}, "mean_interband_ε2_from_800_to_2500_nm": 49}, "structure": {"cell": {"a": 7.427}, "sites": [["Ca", "4a", 0, 0, 0], ["Mg", "4c", 0.25, 0.25, 0.25], ["Ir", "16e", 0.6248, 0.6248, 0.6248]], "relaxed_in": "r²SCAN", "starting_structure": "a calculated one from the Alexandria database"}, "ground_state": {"method": "r²SCAN", "program": "dft", "energy_above_hull_meV_per_atom": 71, "magnetic_order": "ferromagnetic"}, "notes_on_the_results": {"notes": ["The mean ε₁ first rises through zero at 0.60 eV, but with an ε₂ of 62 that is too damped to count as a plasmon. The mean ε has no plasmon up to 24 eV.", "Up to 8 eV, the mean ε₂ of the transitions between bands has local peaks of 53 at 1.6 eV and 6.6 at 5.6 eV. It is already over 1 at 0.3 eV, the lowest energy that is looked at, so no onset is given.", "Between 0.5 and 5 eV, a small sphere of it in water absorbs with its most prominent peak at 4.48 eV, where its cross-section for each volume is 90 μm² per μm³ and ε is −2.3 + 5.1i. The sphere's plasmon needs ε₁ near −3.5 and a small ε₂.", "The remaining notes are on the crystal's structure and ground state.", "DFT often gives a metal weak moments that the real one lacks, so this one's may not be real.", "Spin–orbit coupling takes the ground state's density of states at the Fermi level from 0.55 to 0.88 per eV per atom. So large a change may come from a sharp peak, and is then unreliable.", "Spin–orbit coupling takes the ground state's largest spin moment from 0.23 to 0.13 μB."]}, "run_times": {"this_property": ["r²SCAN single point with independent-particle optics (6 atoms, 1,024 k-points, 102 bands, k·p interpolation between the k-points, spin-polarised): 83 s on 4 vCPUs (AMD EPYC)."]}}